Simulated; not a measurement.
{"formula": "Cu2Sb3", "space_group": "R-3c", "property": "optical response and colour of a metal", "method": {"name": "r²SCAN", "program": "dft", "known_error": "In our tests on 21 metals, its reflectance near 633 nm missed the measured one by 4 percentage points in the median, but by 19 to 28 in copper, TiN and AuAl₂, and in an earlier test by 38 in VN."}, "notes": ["The spectrum is that of independent particles, without local fields or spin–orbit coupling. The free electrons' damping isn't calculated, but taken as 0.1 eV. The transitions between bands are smeared by 0.1 eV, and their lifetimes, which would smooth peaks and dips, are left out.", "A reflectance is a flat surface's at normal incidence, and the colour is that of its mirror reflection in daylight. They and ε are means over polarisations. The film is free-standing and has that mean ε, and the sunlight is AM1.5G. The sphere is far smaller than the wavelength, and a value for a range is a mean over photon energy.", "r²SCAN puts the filled d bands of Cu too high, so any transitions from them begin too low, in a true metal by some tenths of an eV.", "The lowest plasmon is taken as the first energy at which ε₁ rises through zero with an ε₂ under 2, or under 5 if that zero is sharp. The strongest peak of energy loss can lie far higher. Over 8 eV ε₁ often grazes zero, so the plasmon can be many eV wide, and another zero could have counted. Its energy hasn't been tested against measurement."], "values": {"unscreened_plasma_energy_of_free_electrons_eV": 5.91, "polarisation_of_plasmon_and_onset": "none, as they are those of the mean ε", "lowest_plasmon_eV": 15.57, "interband_onset_eV": null, "reflectance_percent": {"450 nm": 76, "550 nm": 80, "633 nm": 81, "650 nm": 81}, "permittivity_at_633_nm": {"ε1": -29, "ε2": 23}, "interband_ε2": {"0.5 eV": 119, "0.75 eV": 108, "1 eV": 78, "1.25 eV": 59, "1.5 eV": 44, "2 eV": 21, "3 eV": 8.3, "5 eV": 5.4}, "plasmonic_quality_−ε1/ε2_at_633_nm": 1.3, "colour_CIELAB": {"L*": 92, "a*": -1, "b*": 3, "C*": 3}, "sunlight_absorbed_by_an_opaque_piece_percent": 20, "daylight_through_a_10_nm_film_percent": 17, "width_of_hyperbolic_range_eV": 0.0, "absorption_of_a_small_sphere_in_water_um2_per_um3": {"400 to 700 nm": 10, "700 to 1350 nm": 1.9}, "mean_interband_ε2_from_800_to_2500_nm": 80}, "structure": {"cell": {"a": 7.021, "c": 15.165}, "sites": [["Cu", "12c", 0, 0, 0.1653], ["Sb", "18e", 0.3428, 0, 0.25]], "relaxed_in": "r²SCAN", "starting_structure": "a calculated one from the Alexandria database"}, "ground_state": {"method": "r²SCAN", "program": "dft", "energy_above_hull_meV_per_atom": 108, "magnetic_order": "none"}, "notes_on_the_results": {"notes": ["The free electrons' plasma energy is 5.91 eV (5.9 across c and 6.0 along c). With the transitions between bands, the lowest plasmon lies at 15.57 eV, where the mean ε₁ rises through zero and ε₂, with the free electrons' part, is 0.45.", "The mean ε₂ of the transitions between bands is already over 1 at 0.3 eV, the lowest energy that is looked at, so no onset is given. A clear window, in which it stays under 1 just above the plasmon, is looked for only where the plasmon lies under 5 eV.", "At 633 nm, depending on the polarisation, it reflects 82% across c and 79% along c, a contrast of 4 points by the unrounded values.", "The absorption of a small sphere of it in water has no strong, clear peak between 0.5 and 5 eV, but rises to 97 μm² per μm³ by 5 eV. The sphere's plasmon needs ε₁ near −3.5 and a small ε₂."]}, "run_times": {"this_property": ["r²SCAN single point with independent-particle optics (10 atoms, 7×7×7 k-mesh, 146 bands, k·p interpolation between the k-points): 2.8 min on 4 vCPUs (Intel Xeon)."]}}